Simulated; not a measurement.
{"formula": "Ba2ScZrO6", "space_group": "Fm-3m", "property": "magnetic moments under pressure", "method": {"name": "r²SCAN, from cells of slightly less and more volume with the shape and atoms relaxed, at 0 K", "program": "dft", "known_error": "In our tests of r²SCAN on three strongly magnetic metals, the net moment's fall with pressure was within 12% of the measured one in two of them, but three times too small in YFe₂, and in 29 crystals whose d ln m/d ln V was 1 or more, another meta-GGA found no magnetic order in half, and typically differed by a factor of two in the rest."}, "notes": ["The remaining notes are on the crystal's structure and ground state.", "r²SCAN can give a metal moments that are too large, or that the real one lacks, and can choose the wrong order."], "caution": "The crystal's structure or ground state is in some doubt; see the notes after the results.", "structure": {"cell": {"a": 8.391}, "sites": [["Ba", "8c", 0.25, 0.25, 0.25], ["Sc", "4a", 0, 0, 0], ["Zr", "4b", 0.5, 0.5, 0.5], ["O", "24e", 0.2505, 0, 0]], "relaxed_in": "r²SCAN", "starting_structure": "a calculated one from the Alexandria database"}, "values": {"log_moment_slope_with_log_volume": 0.37, "hydrostatic_bulk_modulus_GPa": 141}, "ground_state": {"method": "r²SCAN", "program": "dft", "energy_above_hull_meV_per_atom": 50, "magnetic_order": "ferromagnetic"}, "notes_on_the_results": {"notes": ["With 2% less and more volume (steps of 0.02 in ln V), and the shape and atoms relaxed, in the same magnetic order, the pressure changes by +2.95 and −2.71 GPa, which is a bulk modulus of 141 GPa.", "The integral of the spin density's size, which is 0.13 μB per atom, changes by −0.75% when squeezed and by +0.74% when stretched, so d ln m/d ln V is 0.37. The net moment doesn't change.", "The remaining notes are on the crystal's structure and ground state.", "The crystal's carriers and moments are those of holes in its anions' p bands. A functional without exact exchange spreads such holes too far, and so can a hybrid on the same symmetric structure. A real crystal would probably trap them, on single anions or in bonds between two, and not be a magnetic metal."]}, "run_times": {"this_property": ["r²SCAN relaxation in a fixed cell, 3 runs (10 atoms, 9×9×9 k-mesh, spin-polarised): from 8 s to 12 s (both of those: 3 steps) on 16 vCPUs (AMD EPYC), summing to 32 s."]}}